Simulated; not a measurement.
{"formula": "IrS2", "space_group": "Pnma", "property": "electric field gradients and quadrupole couplings", "method": {"name": "r²SCAN", "program": "dft", "known_error": "These runs use's own PAW data, which differ from the ground state's."}, "notes": ["The gradients are for atoms at rest. Vzz is the tensor's principal value of largest size. A coupling is the size of eQVzz/h, for the isotope's tabulated quadrupole moment Q (Stone, IAEA, INDC(NDS)-0833, 2021). A site's number counts its element's sites in the structure's order.", "Spin–orbit coupling is left out, which can move the gradients at and beside Ir. In our tests it moved some heavy elements' by next to nothing, and Bi's in Bi₂Se₃ by over half."], "caution": "The crystal's structure or ground state is in some doubt; see the notes after the results.", "values": {"sites": {"Ir1": {"Vzz_1e21_V_per_m2": 3.85, "asymmetry": 0.5, "Vzz_axis": "at 51° to its shortest bond (to S)", "isotope": "191Ir", "quadrupole_coupling_size_MHz": 75.9, "highest_NQR_line_MHz": 39.5}, "Ir2": {"Vzz_1e21_V_per_m2": -12.5, "asymmetry": 0.49, "Vzz_axis": "along b", "isotope": "191Ir", "quadrupole_coupling_size_MHz": 247, "highest_NQR_line_MHz": 128}, "S1": {"Vzz_1e21_V_per_m2": -14.5, "asymmetry": 0.08, "isotope": "33S", "quadrupole_coupling_size_MHz": 24.3, "highest_NQR_line_MHz": 12.2}, "S2": {"Vzz_1e21_V_per_m2": 9.73, "asymmetry": 0.47, "isotope": "33S", "quadrupole_coupling_size_MHz": 16.3, "highest_NQR_line_MHz": 8.46}, "S3": {"Vzz_1e21_V_per_m2": 14.5, "asymmetry": 0.45, "isotope": "33S", "quadrupole_coupling_size_MHz": 24.3, "highest_NQR_line_MHz": 12.5}, "S4": {"Vzz_1e21_V_per_m2": -8.4, "asymmetry": 0.02, "isotope": "33S", "quadrupole_coupling_size_MHz": 14.1, "highest_NQR_line_MHz": 7.05}}}, "structure": {"cell": {"a": 19.947, "b": 3.58, "c": 5.655}, "sites": [["Ir", "4c", 0.0773, 0.25, 0.0733], ["Ir", "4c", 0.3039, 0.25, 0.0588], ["S", "4c", 0.1236, 0.25, 0.4531], ["S", "4c", 0.2633, 0.25, 0.6793], ["S", "4c", 0.3591, 0.25, 0.4366], ["S", "4c", 0.4914, 0.25, 0.7232]], "relaxed_in": "r²SCAN", "starting_structure": "a measured one from the Crystallography Open Database"}, "ground_state": {"method": "r²SCAN", "program": "dft", "energy_above_hull_meV_per_atom": 0, "magnetic_order": "none"}, "notes_on_the_results": {"notes": ["By Löwdin's projections in the DFT code, Ir1's d orbitals hold 7.79 electrons, and dxy + dx²−y² − (dxz + dyz)/2 − dz² is −0.08, with z along the axis of Vzz; Ir2's d orbitals hold 7.84 electrons, and dxy + dx²−y² − (dxz + dyz)/2 − dz² is −0.01, with z along the axis of Vzz. These counts move charge from anions to cations, so they compare only between sites with like neighbours, and to about 0.03 electron. A positive imbalance makes Vzz more positive, but uneven p orbitals, which aren't counted, often outweigh it.", "The gradient at Ir1 and Ir2 is less sure than the known error says.", "The remaining notes are on the crystal's structure and ground state.", "Only estimates put some other structures of this formula higher, so one may still be lower. They rest partly on stored DFT results in the DFT code's r²SCAN, and partly on a structure that a learned potential relaxed, and DFT didn't.", "At its size, the gap in r²SCAN is typically 20 to 40% too narrow, by our tests, and can be under half the real one."]}, "run_times": {"this_property": ["r²SCAN single point with electric field gradients (24 atoms, 96 k-points): 41 s on 4 vCPUs (Intel Xeon).", "r²SCAN single point (24 atoms, 96 k-points): 23 s on 16 vCPUs (Intel Xeon).", "Together these used 8.9 vCPU-minutes."]}}